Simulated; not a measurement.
{"formula": "Sc2W4Ge3C3", "space_group": "C2/c", "property": "Bader charges", "method": {"name": "r²SCAN, with Bader's analysis of the density", "program": "our DFT code", "known_error": "In our tests on over 100 crystals, our DFT code's and VASP's mean charges of an element differed by 0.01 e in the median, and by about 0.3 e at most, in perchlorates, where our DFT code's match a calculation with all the electrons."}, "notes": ["A Bader charge is not an oxidation state: in a salt it's usually smaller, and in an alloy it also counts how the atoms share the space.", "Our own script averages the atoms' charges, and gives any maximum of the density on a bond between two like atoms of a non-metal or metalloid to those atoms.", "Electrons between the atoms, as in an electride, count as an atom's unless the density has a maximum there.", "The values leave out spin–orbit coupling."], "values": {"mean_charges_e": {"Sc": 1.58, "W": 1.05, "Ge": -0.74, "C": -1.73}, "mean_basin_volumes_Å3": {"Sc": 9.8, "W": 14.2, "Ge": 19.6, "C": 10.8}}, "structure": {"cell": {"a": 9.497, "b": 5.527, "c": 13.173, "beta": 104.03}, "sites": [["Sc", "8f", 0.0455, 0.081, 0.8931], ["W", "8f", 0.1098, 0.4087, 0.0817], ["W", "8f", 0.2265, 0.4219, 0.4183], ["Ge", "4e", 0, 0.5323, 0.25], ["Ge", "8f", 0.1923, 0.107, 0.2497], ["C", "4c", 0.25, 0.25, 0], ["C", "8f", 0.0838, 0.2497, 0.5001]], "relaxed_in": "r²SCAN", "starting_structure": "a calculated one from the Open Quantum Materials Database"}, "ground_state": {"method": "r²SCAN", "program": "our DFT code", "energy_above_hull_meV_per_atom": 109, "magnetic_order": "none"}, "run_times": {"this_property": ["Our DFT code, r²SCAN single point with Bader charges (24 atoms, 300 k-points): 68 s on 16 vCPUs (Intel Xeon)."]}}